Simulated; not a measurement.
{"formula": "Cu2MgV2O8", "space_group": "P2_1/c", "property": "effective masses", "method": {"name": "r²SCAN without spin–orbit coupling or phonons, as the bare bands' conductivity masses, averaged over each edge's carriers at 300 K", "program": "The DFT code and BoltzTraP2 26.3.1", "known_error": "We have no test on magnets or on bands as narrow as its electrons' and holes', whose masses depend strongly on the functional, and whose real carriers often hop as small polarons."}, "notes": ["A carrier's mass is the harmonic mean over directions.", "The distance to the next band is the least at one k-point, among the states within 0.1 eV of the edge.", "The moments are held in their order, which a real crystal may have lost at 300 K. Another order, even of nearly the same energy, can halve or double a heavy mass.", "Values are capped at 50 mₑ. A heavier mass is only rough, and the interpolation's noise can make it far too light.", "The remaining notes are on the crystal's structure and ground state.", "r²SCAN can choose the wrong magnetic order, or give one to a crystal that really has none."], "caution": "Some of these results are doubtful; see the notes after them.", "values": {"electron_mass_mₑ": 25, "electron_masses_by_direction_mₑ": {"at 17° from [10−1]": 18, "along b": 21, "at 15° from [101]": "over 50"}, "electron_density_of_states_mass_mₑ": 14, "effective_density_of_conduction_states_at_300_K_per_cm3": 1.3e+21, "distance_to_the_next_conduction_band_of_its_spin_eV": 0.0, "hole_mass_mₑ": 10, "hole_masses_by_direction_mₑ": {"at 10° from [10−1]": 7.9, "at 22° from [101]": 12, "along b": 14}, "hole_density_of_states_mass_mₑ": 6.6, "effective_density_of_valence_states_at_300_K_per_cm3": 4.2e+20, "distance_to_the_next_valence_band_of_its_spin_eV": 0.0}, "structure": {"cell": {"a": 6.433, "b": 8.231, "c": 11.61, "beta": 90.19}, "sites": [["Cu", "4e", 0.1234, 0.0573, 0.3733], ["Cu", "4e", 0.2636, 0.686, 0.3729], ["Mg", "4e", 0.3874, 0.1622, 0.9506], ["V", "4e", 0.1085, 0.5862, 0.633], ["V", "4e", 0.396, 0.0392, 0.6543], ["O", "4e", 0.0081, 0.0991, 0.1404], ["O", "4e", 0.0787, 0.2171, 0.915], ["O", "4e", 0.1623, 0.5121, 0.0972], ["O", "4e", 0.1862, 0.6316, 0.774], ["O", "4e", 0.3095, 0.5757, 0.5295], ["O", "4e", 0.3767, 0.0382, 0.7986], ["O", "4e", 0.4166, 0.1051, 0.3844], ["O", "4e", 0.4629, 0.2324, 0.6057]], "relaxed_in": "r²SCAN", "starting_structure": "a measured one from the Crystallography Open Database"}, "ground_state": {"method": "r²SCAN", "program": "dft", "energy_above_hull_meV_per_atom": 2, "magnetic_order": "antiferromagnetic"}, "notes_on_the_results": {"notes": ["Electrons: 17.9 mₑ at 17° from [10−1], 21.3 along b and 62 at 15° from [101], with a harmonic mean of 25.2. Their density-of-states mass, with all bands and valleys, is 14.1 mₑ. At the edge's own wavevector, the next band of its spin lies 0.08 eV higher. Among the states within 0.1 eV of the edge, that vertical distance falls to zero.", "The gap of these bands, 1.24 eV, is well under HSE06's, 3.39, but HSE06 can overstate the gaps of such compounds, so either may be the nearer.", "The magnetic cell is twice as large as the crystal's primitive cell. That folds the bands, so the next band can be the same one, brought from another wavevector.", "The remaining notes are on the crystal's structure and ground state.", "Learned potentials relaxed some other structures of this formula and put them higher, and DFT didn't calculate them, so one may still be lower.", "Without a U, the gap in r²SCAN of a compound with moments on an open d shell can be several times too narrow."]}, "run_times": {"this_property": ["r²SCAN single point with band energies, 13 runs (104 atoms, 36 k-points, spin-polarised): from 78 s (bands at 1 k-point) to 6.4 min (bands at 80 k-points) on 16 vCPUs (AMD EPYC), summing to 64 min.", "BoltzTraP2, band interpolation and Boltzmann transport (104 atoms, 48 bands, 160 irreducible k-points): 6 s on 4 vCPUs (Intel Xeon).", "Together these used 17 vCPU-hours."]}}